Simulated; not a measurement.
{"formula": "Hf2Rh3In", "space_group": "P-3m1", "property": "electric field gradients and quadrupole couplings", "method": {"name": "r²SCAN", "program": "dft", "known_error": "In our tests on 74 crystals, 83 quadrupole couplings of various elements lay typically 10% from the measured ones, and within 25% four times in five, though small ones can be far off."}, "notes": ["Spin–orbit coupling is left out, which can move the gradients at and beside Hf and In. In our tests it moved some heavy elements' by next to nothing, and Bi's in Bi₂Se₃ by over half."], "caution": "Some of these results are doubtful; see the notes after them.", "values": {"sites": null}, "structure": {"cell": {"a": 4.571, "c": 11.239}, "sites": [["Hf", "1a", 0, 0, 0], ["Hf", "1b", 0, 0, 0.5], ["Hf", "2d", "1/3", "2/3", 0.175], ["Rh", "2c", 0, 0, 0.242], ["Rh", "2d", "1/3", "2/3", 0.4205], ["Rh", "2d", "1/3", "2/3", 0.9249], ["In", "2d", "1/3", "2/3", 0.6668]], "relaxed_in": "r²SCAN", "starting_structure": "a calculated one from the Alexandria database"}, "ground_state": {"method": "r²SCAN", "program": "dft", "energy_above_hull_meV_per_atom": 31, "magnetic_order": "none"}, "notes_on_the_results": {"notes": ["The gradients are for atoms at rest. Vzz is the tensor's principal value of largest size, in 10²¹ V/m², and η its asymmetry. C_Q is the size of eQVzz/h, for ¹¹⁵In, which has spin 9/2 and Q = +772 mb (Stone, IAEA, INDC(NDS)-0833, 2021). A site's number counts its element's sites in the structure's order. None is given as a value, since a gradient at In didn't settle.", "The gradient at In didn't settle, since its Vzz of about +0.09 changes by 0.05 on a coarser mesh of k-points.", "Vzz at other sites: Hf1 −3.23, Hf2 +12.0, Hf3 −3.02, Rh1 +2.10, Rh2 +1.31, Rh3 −1.63.", "At another element's site that isn't called unsure, a coarser mesh of k-points may change the gradient by up to a quarter, or by 0.04 × 10²¹ V/m² where it is small."]}, "run_times": {"this_property": ["r²SCAN single point with electric field gradients (12 atoms, 1,125 k-points): 11 s on 16 vCPUs (AMD EPYC).", "r²SCAN single point with electric field gradients (12 atoms, 605 k-points): 38 s on 4 vCPUs (Intel Xeon).", "Together these used 5.5 vCPU-minutes."]}}